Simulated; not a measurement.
{"formula": "Y3Ag4Zn2", "space_group": "C2/m", "property": "Bader charges", "method": {"name": "r²SCAN, with Bader's analysis of the density", "program": "our DFT code", "known_error": "In our tests on over 100 crystals, our DFT code's and VASP's mean charges of an element differed by 0.01 e in the median, and by about 0.3 e at most, in perchlorates, where our DFT code's match a calculation with all the electrons."}, "notes": ["Sites are numbered by element in the order of the structure's list, and are given only where an element's atoms differ by 0.05 e or more.", "A Bader charge is not an oxidation state: in a salt it's usually smaller, and in an alloy it also counts how the atoms share the space.", "Our own script averages the atoms' charges, and gives any maximum of the density on a bond between two like atoms of a non-metal or metalloid to those atoms.", "Electrons between the atoms, as in an electride, count as an atom's unless the density has a maximum there."], "values": {"mean_charges_e": {"Y": 1.65, "Ag": -1.02, "Zn": -0.44}, "charges_of_unlike_sites_e": {"Y1": 1.68, "Y2": 1.63}, "mean_basin_volumes_Å3": {"Y": 16.6, "Ag": 25.3, "Zn": 19.8}}, "structure": {"cell": {"a": 10.479, "b": 4.634, "c": 8.726, "beta": 115.66}, "sites": [["Y", "2a", 0, 0, 0], ["Y", "4i", 0.3439, 0, 0.3229], ["Ag", "4i", 0.0737, 0, 0.3984], ["Ag", "4i", 0.2784, 0, 0.9342], ["Zn", "4i", 0.3673, 0, 0.6974]], "relaxed_in": "r²SCAN", "starting_structure": "a calculated one from the Alexandria database"}, "ground_state": {"method": "r²SCAN", "program": "our DFT code", "energy_above_hull_meV_per_atom": 44, "magnetic_order": "none"}, "run_times": {"this_property": ["Our DFT code, r²SCAN single point with Bader charges (9 atoms, 480 k-points): 17 s on 16 vCPUs (Intel Xeon)."]}}